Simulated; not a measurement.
{"formula": "FeTe2O5Br", "space_group": "P2_1/c", "property": "a calculation that gave no result", "of": "relaxed structure and ground state", "method": {"name": "optB88-vdW", "program": "VASP 6.6.1", "in_general": "The crystal is relaxed with density functional theory in VASP, a plane-wave PAW code, using optB88-vdW, a nonlocal van der Waals functional, with spin. DFT starts from a learned potential's guess (PET-MAD or PET-OMat) where that lies near the starting structure, and from the starting structure too where the guess goes far. A few collinear magnetic orders are tried wherever a moment survives, and the relaxation keeps the starting symmetry unless such an order lowers it. All this is at 0 K, for perfectly ordered crystals, without zero-point energy, spin–orbit coupling or a Hubbard U. VASP gives the energies, forces and stresses, and our own optimiser moves the atoms and the cell, with the stress corrected for the finite cutoff."}, "notes": ["Its times may leave out other runs that it had begun."], "structure": {"relaxed_in": null, "starting_structure": "a measured one from the Crystallography Open Database", "before_relaxation": {"space_group": "P2_1/c", "cell": {"a": 13.396, "b": 6.597, "c": 14.29, "beta": 108.12}, "sites": [["Fe", "4e", 0.0621, 0.2052, 0.1437], ["Fe", "4e", 0.1178, 0.0015, 0.4757], ["Te", "4e", 0.1083, 0.6904, 0.2137], ["Te", "4e", 0.197, 0.5167, 0.5191], ["Te", "4e", 0.2802, 0.2119, 0.3582], ["Te", "4e", 0.3624, 0.0342, 0.6384], ["Br", "4e", 0.3824, 0.6451, 0.7782], ["Br", "4e", 0.4348, 0.7174, 0.0434], ["O", "4e", 0.0119, 0.2437, 0.2538], ["O", "4e", 0.037, 0.5127, 0.1031], ["O", "4e", 0.089, 0.7015, 0.4479], ["O", "4e", 0.0973, 0.5774, 0.6362], ["O", "4e", 0.111, 0.2134, 0.0186], ["O", "4e", 0.1872, 0.0172, 0.3778], ["O", "4e", 0.2097, 0.2294, 0.7245], ["O", "4e", 0.2108, 0.0527, 0.8921], ["O", "4e", 0.2281, 0.5882, 0.0908], ["O", "4e", 0.3348, 0.2381, 0.545]]}}, "notes_on_the_results": {"notes": ["It was stopped before it finished."]}, "run_times": {"this_calculation": ["The learned potential PET-OMat, first guess at the structure, which DFT may not use (72 atoms): 17 s on 4 vCPUs (AMD EPYC).", "VASP, optB88-vdW single point, 13 runs (72 atoms): from 11 min (12 k-points, light settings) to 2.3 h (32 k-points, spin-polarised) on 32 vCPUs, summing to 8.8 h.", "The learned potential PET-OMat, finite-difference Hessian to precondition DFT's relaxation, 7 runs (72 atoms): 25 to 41 s each on 4 vCPUs (AMD EPYC), summing to 4.1 min.", "VASP, optB88-vdW relaxation, 4 runs (72 atoms): from 2.0 h (24 k-points, 5 steps) to 8.0 h (12 k-points, spin-polarised, 8 steps) on 32 vCPUs (AMD EPYC), summing to 16 h.", "VASP, optB88-vdW relaxation, unfinished, 3 runs (72 atoms, spin-polarised): from 10 h (24 k-points) to 10 h (12 k-points) on 32 vCPUs (AMD EPYC), summing to 30 h.", "VASP, optB88-vdW single point with band energies, unfinished (72 atoms, 24 k-points, spin-polarised): 10 h on 32 vCPUs (AMD EPYC).", "Together these used 2079 vCPU-hours."]}}